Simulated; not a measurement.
{"formula": "MgAg12Al3", "space_group": "P4/mmm", "property": "optical response and colour of a metal", "method": {"name": "r²SCAN", "program": "dft", "known_error": "In our tests on 21 metals, its reflectance near 633 nm missed the measured one by 4 percentage points in the median, but by 19 to 28 in copper, TiN and AuAl₂, and in an earlier test by 38 in VN."}, "notes": ["The spectrum is that of independent particles, without local fields or spin–orbit coupling. The free electrons' damping isn't calculated, but taken as 0.1 eV. The transitions between bands are smeared by 0.1 eV, and their lifetimes, which would smooth peaks and dips, are left out.", "A reflectance is a flat surface's at normal incidence, and the colour is that of its mirror reflection in daylight. They and ε are means over polarisations. The film is free-standing and has that mean ε, and the sunlight is AM1.5G. The sphere is far smaller than the wavelength, and a value for a range is a mean over photon energy. The dip is the lowest clear local minimum from 390 to 750 nm, and its place is only rough.", "r²SCAN puts the filled d bands of Ag too high, so any transitions from them begin too low, in a true metal by some tenths of an eV.", "The lowest plasmon is taken as the first energy at which ε₁ rises through zero with an ε₂ under 2, or under 5 if that zero is sharp."], "values": {"unscreened_plasma_energy_of_free_electrons_eV": 7.73, "least_unscreened_plasma_energy_over_polarisations_eV": 7.43, "polarisation_of_plasmon_and_onset": "none, as they are those of the mean ε", "lowest_plasmon_eV": null, "interband_onset_eV": null, "reflectance_percent": {"450 nm": 55, "550 nm": 78, "633 nm": 77, "650 nm": 78}, "permittivity_at_633_nm": {"ε1": -14, "ε2": 8.9}, "dip_in_reflectance": {"wavelength_nm": 430, "reflectance_percent": 53}, "interband_ε2": {"0.5 eV": 85, "0.75 eV": 27, "1 eV": 9.6, "1.25 eV": 5.0, "1.5 eV": 4.0, "2 eV": 8.1, "3 eV": 8.0, "5 eV": 3.9}, "plasmonic_quality_−ε1/ε2_at_633_nm": 1.6, "colour_CIELAB": {"L*": 90, "a*": -4, "b*": 16, "C*": 17}, "sunlight_absorbed_by_an_opaque_piece_percent": 18, "daylight_through_a_10_nm_film_percent": 41, "width_of_hyperbolic_range_eV": 0.0, "absorption_of_a_small_sphere_in_water_um2_per_um3": {"400 to 700 nm": 26, "700 to 1350 nm": 1.4}, "mean_interband_ε2_from_800_to_2500_nm": 19}, "structure": {"cell": {"a": 4.097, "c": 16.076}, "sites": [["Mg", "1a", 0, 0, 0], ["Ag", "1c", 0.5, 0.5, 0], ["Ag", "1d", 0.5, 0.5, 0.5], ["Ag", "2h", 0.5, 0.5, 0.2526], ["Ag", "4i", 0, 0.5, 0.129], ["Ag", "4i", 0, 0.5, 0.3762], ["Al", "1b", 0, 0, 0.5], ["Al", "2g", 0, 0, 0.2518]], "relaxed_in": "r²SCAN", "starting_structure": "a calculated one from the Alexandria database"}, "ground_state": {"method": "r²SCAN", "program": "dft", "energy_above_hull_meV_per_atom": 36, "magnetic_order": "none"}, "notes_on_the_results": {"notes": ["The free electrons' plasma energy is 7.73 eV (7.9 across c and 7.4 along c). The mean ε₁ first rises through zero at 8.01 eV, but with an ε₂ of 2.3 that is too damped to count as a plasmon. With such a loss a zero counts only if its width is under a fifth of its energy, and this one's width is more than that energy. The mean ε has no plasmon up to 22 eV.", "Up to 8 eV, the mean ε₂ of the transitions between bands has local peaks of 8.1 at 2.0 eV and 8.0 at 3.0 eV. It is already over 1 at 0.3 eV, the lowest energy that is looked at, so no onset is given.", "The absorption of a small sphere of it in water has no strong, clear peak between 0.5 and 5 eV, but rises to 111 μm² per μm³ by 5 eV. The sphere's plasmon needs ε₁ near −3.5 and a small ε₂."]}, "run_times": {"this_property": ["r²SCAN single point with independent-particle optics (16 atoms, 256 k-points, 128-point k-mesh for the optics, 208 bands, k·p interpolation between the k-points): 3.8 min on 4 vCPUs (Intel Xeon)."]}}